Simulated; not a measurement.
{"formula": "Mg5ScS6", "space_group": "C2/m", "property": "electric field gradients and quadrupole couplings", "method": {"name": "r²SCAN", "program": "dft", "known_error": "In our tests on 74 crystals, none a known magnet or with a U, 83 quadrupole couplings lay typically 10% from the measured ones, but small ones can be far off, and in four salts with nearly degenerate d orbitals Fe's Mössbauer splittings were mostly 1.6 to 3 times too large."}, "notes": ["The gradients are for atoms at rest. Vzz is the tensor's principal value of largest size. A coupling is the size of eQVzz/h, for the isotope's tabulated quadrupole moment Q (Stone, IAEA, INDC(NDS)-0833, 2021). A site's number counts its element's sites in the structure's order.", "The remaining notes are on the crystal's structure and ground state.", "r²SCAN can give a metal moments that are too large, or that the real one lacks, and can choose the wrong order."], "caution": "Some of these results are doubtful; see the notes after them.", "values": {"sites": {"Mg1": {"Vzz_1e21_V_per_m2": -0.28, "asymmetry": 0.6, "isotope": "25Mg", "quadrupole_coupling_size_MHz": 1.32, "highest_NQR_line_MHz": 0.375}, "Mg2": {"Vzz_1e21_V_per_m2": 0.15, "asymmetry": 0.12, "isotope": "25Mg", "quadrupole_coupling_size_MHz": 0.726, "highest_NQR_line_MHz": 0.217}, "Mg3": {"Vzz_1e21_V_per_m2": -0.07, "asymmetry": 0.64, "isotope": "25Mg", "quadrupole_coupling_size_MHz": 0.361, "highest_NQR_line_MHz": 0.101}, "Sc": {"Vzz_1e21_V_per_m2": 4.18, "asymmetry": 0.36, "Vzz_axis": "at 42° to its shortest bond (to S)", "isotope": "45Sc", "quadrupole_coupling_size_MHz": 22.2, "highest_NQR_line_MHz": 4.7}, "S1": {"Vzz_1e21_V_per_m2": -0.74, "asymmetry": 0.58, "isotope": "33S", "quadrupole_coupling_size_MHz": 1.24, "highest_NQR_line_MHz": 0.654}, "S2": {"Vzz_1e21_V_per_m2": 0.78, "asymmetry": 0.83, "isotope": "33S", "quadrupole_coupling_size_MHz": 1.32, "highest_NQR_line_MHz": 0.73}}}, "structure": {"cell": {"a": 6.397, "b": 11.095, "c": 6.407, "beta": 109.42}, "sites": [["Mg", "2a", 0, 0, 0], ["Mg", "4g", 0, 0.3328, 0], ["Mg", "4h", 0, 0.1669, 0.5], ["Sc", "2d", 0, 0.5, 0.5], ["S", "4i", 0.2473, 0, 0.754], ["S", "8j", 0.2468, 0.1689, 0.2478]], "relaxed_in": "r²SCAN", "starting_structure": "a calculated one from the Alexandria database"}, "ground_state": {"method": "r²SCAN", "program": "dft", "energy_above_hull_meV_per_atom": 78, "magnetic_order": "antiferromagnetic"}, "notes_on_the_results": {"notes": ["At Mg1, Mg2, Mg3, S1 and S2, a coarser mesh of k-points may change the gradient by up to a quarter, or by 0.04 × 10²¹ V/m² where it is small.", "The gradients are those of the magnetic state, whose order, uneven filling of the orbitals or slight distortion can give a site a gradient or an asymmetry that the structure's symmetry forbids. Where it makes a site's atoms differ, the largest is given. Vzz runs from −0.75 to +0.78 at S2. An NQR line leaves out the hyperfine field of that order, which would split it.", "Where the asymmetry is near 1, Vzz's sign and axis say little.", "The remaining notes are on the crystal's structure and ground state.", "In its magnetic order, a distortion strains the crystal by up to 0.2% and shifts atoms by up to 0.02 Å, which is averaged out in the structure that is given.", "The ground state's Fermi level lies about 0.4 eV above a gap of about 3.2 eV, with 2 electrons between them for every 24 atoms."]}, "run_times": {"this_property": ["r²SCAN single point with electric field gradients, 2 runs (24 atoms, spin-polarised): 4.2 min (240 k-points) and 6.5 min (480 k-points) on 16 vCPUs (AMD EPYC)."]}}